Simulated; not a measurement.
{"formula": "CaBi2Ta2O9", "space_group": "Cmc2_1", "property": "electric field gradients and quadrupole couplings", "method": {"name": "r²SCAN", "program": "dft", "known_error": "In our tests on 74 crystals, 83 quadrupole couplings of various elements lay typically 10% from the measured ones, and within 25% four times in five, though small ones can be far off."}, "notes": ["The gradients are for atoms at rest. Vzz is the tensor's principal value of largest size. A coupling is the size of eQVzz/h, for the isotope's tabulated quadrupole moment Q (Stone, IAEA, INDC(NDS)-0833, 2021, and for Bi arXiv:2503.19488). A site's number counts its element's sites in the structure's order. The gradients are calculated with harder PAW data than usual, which can change the gradients at elements other than Bi by about a tenth.", "Spin–orbit coupling is left out, which can move the gradients at and beside Bi and Ta. In our tests it moved some heavy elements' by next to nothing, and Bi's in Bi₂Se₃ by over half.", "The remaining notes are on the crystal's structure and ground state.", "With spin–orbit coupling a gap in r²SCAN is usually too narrow, so it needn't be nearer the real one than the gap without."], "caution": "Some of these results are doubtful; see the notes after them.", "structure": {"cell": {"a": 25.101, "b": 5.435, "c": 5.491}, "sites": [["Ca", "4a", 0, 0.2447, 0], ["Bi", "8b", 0.1989, 0.2213, 0.0418], ["Ta", "8b", 0.0815, 0.2525, 0.4659], ["O", "4a", 0, 0.3274, 0.4297], ["O", "8b", 0.0615, 0.0371, 0.7342], ["O", "8b", 0.0858, 0.4483, 0.1515], ["O", "8b", 0.1543, 0.1722, 0.4522], ["O", "8b", 0.251, 0.484, 0.2635]], "relaxed_in": "r²SCAN", "starting_structure": "a measured one from the Crystallography Open Database"}, "values": {"sites": {"Ca": {"Vzz_1e21_V_per_m2": -1.73, "asymmetry": 0.21, "isotope": "43Ca", "quadrupole_coupling_size_MHz": 1.71, "highest_NQR_line_MHz": 0.365}, "Bi": {"Vzz_1e21_V_per_m2": -44.1, "asymmetry": 0.48, "Vzz_axis": "at 16° to its shortest bond (to O)", "isotope": "209Bi", "quadrupole_coupling_size_MHz": 450, "highest_NQR_line_MHz": 73.6}, "Ta": {"Vzz_1e21_V_per_m2": -12.5, "asymmetry": 0.73, "isotope": "181Ta", "quadrupole_coupling_size_MHz": 959, "highest_NQR_line_MHz": 194}, "O1": {"Vzz_1e21_V_per_m2": 2.57, "asymmetry": 0.33, "isotope": "17O", "quadrupole_coupling_size_MHz": 1.59, "highest_NQR_line_MHz": 0.467}, "O2": {"Vzz_1e21_V_per_m2": 2.51, "asymmetry": 0.77, "isotope": "17O", "quadrupole_coupling_size_MHz": 1.55, "highest_NQR_line_MHz": 0.427}, "O3": {"Vzz_1e21_V_per_m2": 2.02, "asymmetry": 0.1, "isotope": "17O", "quadrupole_coupling_size_MHz": 1.25, "highest_NQR_line_MHz": 0.374}, "O4": {"Vzz_1e21_V_per_m2": -2.52, "asymmetry": 0.82, "isotope": "17O", "quadrupole_coupling_size_MHz": 1.56, "highest_NQR_line_MHz": 0.426}, "O5": {"Vzz_1e21_V_per_m2": -3.84, "asymmetry": 0.78, "isotope": "17O", "quadrupole_coupling_size_MHz": 2.38, "highest_NQR_line_MHz": 0.652}}}, "ground_state": {"method": "r²SCAN", "program": "dft", "energy_above_hull_meV_per_atom": 0, "magnetic_order": "none"}, "notes_on_the_results": {"notes": ["By Löwdin's projections, Bi's p orbital along the axis of Vzz holds 0.62 electrons, and the two across it 0.50 each on average. These counts move charge from anions to cations, so they compare only between sites with like neighbours, and to about 0.03 electron. In our tests an imbalance of under 0.2 electron followed the gradient poorly.", "Where the asymmetry is near 1, Vzz's sign and axis say little.", "The remaining notes are on the crystal's structure and ground state.", "Learned potentials relaxed some other structures of this formula and put them higher, and DFT didn't calculate them, so one may still be lower.", "Without spin–orbit coupling, a wide gap in r²SCAN of an oxide of Bi is typically within about 10% of the measured edge of absorption."]}, "run_times": {"this_property": ["r²SCAN single point with electric field gradients (28 atoms, 100 k-points, 800 eV cutoff): 61 s on 16 vCPUs (AMD EPYC).", "r²SCAN single point (28 atoms, 100 k-points): 20 s on 16 vCPUs (AMD EPYC).", "Together these used 22 vCPU-minutes."]}}